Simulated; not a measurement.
{"title": "A matched pair for the selective deposition of Ru: RuCp₂, with aniline as the inhibitor, on Ru(0001) and on SiOCH", "precursor": "RuCp₂ [bis(cyclopentadienyl)ruthenium]", "inhibitor": "aniline", "co-reactant": "H₂ [hydrogen]", "series": ["Selective deposition: each precursor, after aniline, on two surfaces. The first is bare Ru(0001), and the second is methylated amorphous SiO₂ (a model of SiOCH), with 2.8 Si–CH₃ and 1.4 OH per nm²", "Selective deposition: RuCp₂ [bis(cyclopentadienyl)ruthenium], after each inhibitor, on two surfaces. The first is bare Ru(0001), and the second is methylated amorphous SiO₂ (a model of SiOCH), with 2.8 Si–CH₃ and 1.4 OH per nm²"], "method": "Plane-wave PAW DFT, on periodic slabs. Learned potentials quenched any glass and proposed the poses and paths, and r²SCAN+rVV10 refined the lowest, so it gives the structures, bond lengths and charges. The other functionals' energies are single points on those structures, with hybrids only where the slab has a gap. A lower pose or path may exist, and only a few sorts of first reaction were searched. On a layer those were up to three sorts at what is left of the surface, and one attack on the inhibitor.", "known_errors": "Such calculations failed our test of whether they predict a measured selectivity. A kinetic rule, which we fixed beforehand, turned their energies into a call of growth on one surface, on the other, or with no selectivity. It was right for 22 of 50 published cases (44%), where always saying “no selectivity” is right for 25. Of the 25 selective cases it got 6 and had 3 backwards, and it called 9 of the other 25 selective. Where all the functionals agreed it was right for 19 of 38. On 24 further cases it got 11, as does that same guess. This tests the slabs, the energies and that rule together, and says nothing of any one energy's accuracy. The simpler comparisons of rates that are given here weren't tested themselves, and neither they nor the methods' agreement should be read as a forecast of whether or where a film grows. Each surface is one small, ideal patch, which is taken to stay as it is. A rate is that of the most reactive site that was found, however scarce, so a face with few such sites can seem as reactive as one with many. Steps, grain boundaries, dirt, later reactions, the precursor's decomposition in the gas and the growth of nuclei are left out, so a ratio of first steps' rates isn't a film's selectivity. This method's transition states missed our check against measurements: r²SCAN+rVV10 put 18 of 19, mostly of small molecules on silicon and metals, lower against the gas than experiments do, and was off by 0.38 eV on average (76% of their mean size, or 3.7 decades in a rate at 250 °C), and rev-vdW-DF2 by 0.30 eV (59%). A second check judged r²SCAN+rVV10's mean errors by pass marks that we fixed beforehand. Its measurements are mostly of small molecules, and its desorptions mostly of weakly bound ones, near 200 K. The 55 free-energy barriers to desorption from metals were 22% off, mostly too high, which passes, but is no better than guessing one value for all (rev-vdW-DF2 was 30% off, mostly too low, and misses). Without Au and Ag r²SCAN+rVV10's error is 32%, which would miss. The 31 on bare oxides and graphite were 18% off, which passes (rev-vdW-DF2 was 29% off, and misses). The 20 prefactors of desorption were 1.5 decades off, mostly too high, which only just passes, but is no better than guessing one value for all. The 16 free-energy barriers to a first reaction on metals were 26% off, mostly too low, which misses (rev-vdW-DF2 was 26% off, mostly too low, and misses). The 14 free-energy barriers to a layer's decomposition on metals were 51% off, mostly too high, which misses, and is no better than guessing one value for all (rev-vdW-DF2 was 50% off, and misses). The worst was four times too high, in a perfect layer that left its fragments no free site, and 3 more layers gave no value. The 10 chances that a precursor reacts at a collision were 4.2 decades off, too high in 8, which misses, and is no better than guessing one value for all (rev-vdW-DF2 was 4.0 decades off, too high in 8, and misses). About half of those references are our estimates from the dose that saturates a face, whereas the calculation is for its best site. The 12 chances that H₂ or CH₄ reacts at a collision with a metal were 1.6 decades off, too high in 12, which passes (rev-vdW-DF2 was 1.0 decades off, too high in 10, and passes). The 43 full layers' densities were 27% off, which misses. On metals the outcome was right for 42 of 43 molecules that react on heating, and 18 of 27 that leave whole, which misses. Another 5 of its slowest cases hadn't ended. No rate was checked for a precursor of Mo, Ru or Hf, on a native oxide, or for any precursor on a layer. The SiOCH slab may not be in its lowest form. ", "definitions": "Energies are electronic ones, in eV, with no zero-point term. A binding energy, a top and a reaction energy count from the surface and the molecule apart, and are negative where they lie lower. A reaction's top is its highest saddle, or what stands in for one, and its products may lie higher still. Its barrier is that top above the whole molecule's bound state, as it's given. No barrier was searched between that state and the gas or a path's start, so the desorption barrier is taken as the binding's size. A reaction's values are those of the site where its path was followed, and its product may lie lower at another. A table of the fastest reaction's rates takes each method's own fastest at each temperature. But on a layer each reaction's way in from the gas was followed too, and gives the top where it's the harder step. A layer's loss counts from the intact layer, with any co-reactant apart. It's that of one of the better-held molecules, so a weaker one may go sooner, and the last ones later. A method that has no value for it is given r²SCAN+rVV10's in the fates. Those and the uptakes are a freshly dosed layer's, before any co-reactant. A star marks what is bound to the surface, and ·H a molecule or ligand that has taken up a hydrogen.", "rates": {"about": "Rates are by transition-state theory, from each named method's energies on r²SCAN+rVV10's structures, with a value for each temperature. The spread is the range of the methods' logarithms. rev-vdW-DF2 and optB88-vdW are close kin, so their agreement shows little. Gases are ideal, with their translation, rigid rotation, symmetry number and spin. Calculated vibrations are r²SCAN+rVV10's harmonic ones, of the whole molecule and of the surface's light atoms that it engages. A small imaginary one counts as real, and any under 50 cm⁻¹ is raised to that. Estimated vibrations come from a rule of ours, which turns a gas's rigid motions into soft vibrations and is fitted to calculated ones, so their prefactors are only typical ones. On 919 calculated states, most of them outside that fit, it misses the free energy's thermal part by 12% on average (about 13-fold in a rate at 280 °C), and by far more with bulky ligands, so it's shifted to match a like calculated state where there is one. For a bulky precursor that is bonded or reacting on an insulator's layer, that shift instead comes from fits of ours to how tightly its structure is held, made on about 4,000 calculated states. With each face left out in turn, they miss those states' thermal part by 5% on average (about threefold in a rate at 250 °C). They're less sure in the most crowded states, and at a top that is no saddle. On a conductor's layer the same fits are used, and are less sure, since they were made on insulators. They're corrected there by half of their mean miss on the clean face, for that precursor or else for others. Every site is taken to cover 0.2 nm², to match the calculated one, to ignore its neighbours and to trap each molecule that strikes it while it's empty. Desorption follows from that by detailed balance. “At once” marks a constant over kT/h, about 10¹³ s⁻¹, where this theory fails and no spread is given. A reaction's rate is how fast an unreacted site is converted for good, if that were its only reaction. A product can fall back until its by-product leaves, or until a further step uses it up, which is assumed to take a second. Only the time that a site spends unreacted is counted, so a rate can exceed that step's. A layer's group that leaves as a molecule counts as lost only once it's in the gas. An H atom that splits off an arriving molecule on a metal is assumed not to return. The rate includes the wait for a molecule, so it can't exceed the collisions, and methods that all reach that limit may still differ on the barrier. Tunnelling, other conformers and a weakly bound molecule's free gliding are left out, so the spread isn't the whole error. These are single steps on an ideal face, and not rates of growth.", "celsius": [150, 250, 350], "pressures_Pa": {"precursor": 10, "inhibitor": 100, "co-reactant": 100}}, "surfaces": {"Ru(0001)": {"is": "bare Ru(0001)", "work_function_eV": {"r²SCAN+rVV10": 5.15}}, "SiOCH": {"is": "methylated amorphous SiO₂ (a model of SiOCH), with 2.8 Si–CH₃ and 1.4 OH per nm²", "note": "This is one patch of 1.5 nm² of one glass, whose sites differ from each other and from other patches'. It has strained small rings, and hollows about 5 Å deep. Its methyls are all on top, where a real low-k film also has them inside, and often pores.", "slab's_band_edges_from_the_vacuum_eV": {"r²SCAN+rVV10": {"highest_filled": -7.73, "lowest_empty": -1.43}, "HSE06-D3(BJ)": {"highest_filled": -8.57, "lowest_empty": -1.24}}}}, "precursor_on_the_clean_surfaces": {"Ru(0001)": {"cell": "1.01 nm², 64 atoms before the gas, 3×3 k-points and 510 eV", "doubts": ["Some of these results are doubtful; see the notes after them."], "whole_molecule": {"shortest_distances_Å": {"its Ru to the face's Ru": 2.47, "its C to the face's Ru": 2.13}, "its_most_stretched_bond": "Ru–C, by 111%", "bader_charge_of_the_bound_molecule_e": -0.47, "binding_energy_eV": {"r²SCAN+rVV10": -2.71, "rev-vdW-DF2": -2.33, "optB88-vdW": -2.21, "spread": "0.50 eV (18%)"}, "vibrations": "calculated"}, "fastest_reaction_by_r²SCAN+rVV10_at_250_C": {"equation": "RuCp₂ → C₁₀H₉Ru* + H*, by C–H scission", "doubts": ["Some of these results are doubtful; see the notes after them."], "sort": "scission of one of its C–H bonds", "lengths_at_its_top_Å": {"C–H, parting": 1.55}, "bader_charge_of_the_gas's_atoms_at_its_end_e": -0.76, "vibrations": "calculated", "log10_prefactor_per_second_at_250_C": 12.5, "notes_on_the_results": {"doubts": ["By r²SCAN+rVV10 at 250 °C its H could return within a second, so its rate holds only if that H is carried off."]}}, "log10_rate_of_the_fastest_reaction_per_site_per_second": {"r²SCAN+rVV10": [4.2, 4.2, 4.1], "rev-vdW-DF2": [4.2, 4.2, 4.1], "optB88-vdW": [4.2, 4.2, 4.1], "spread": [0.0, 0.0, 0.0]}, "notes_on_the_results": {"doubts": ["The bound molecule comes within 2.9 Å of its periodic image, so its energy includes that contact.", "The bound molecule has a bond far longer than in the gas (Ru–C, by 111%), so it's only loosely called whole. Its binding, and the barriers that count from it, are those of a molecule that has already opened or partly come apart."]}}}, "inhibitor_on_the_clean_surfaces": {"Ru(0001)": {"cell": "1.01 nm², 64 atoms before the gas, 3×3 k-points and 510 eV", "whole_molecule": {"shortest_distances_Å": {"its C to the face's Ru": 2.15, "its N to the face's Ru": 2.21}, "its_most_stretched_bond": "C–C, by 4%", "bader_charge_of_the_bound_molecule_e": -0.29, "binding_energy_eV": {"r²SCAN+rVV10": -3.48, "rev-vdW-DF2": -3.03, "optB88-vdW": -2.75, "spread": "0.73 eV (21%)"}, "vibrations": "calculated", "desorption": {"log10_prefactor_per_second_at_250_C": 19.0, "log10_rate_constant_per_second": {"r²SCAN+rVV10": [-22.2, -14.3, -8.9], "rev-vdW-DF2": [-16.8, -10.0, -5.3], "optB88-vdW": [-13.5, -7.2, -3.0], "spread": [8.7, 7.1, 5.9]}}}, "fastest_reaction_by_r²SCAN+rVV10_at_250_C": {"equation": "aniline → NHPh* + H*, by N–H scission", "doubts": ["Some of these results are doubtful; see the notes after them."], "sort": "scission of its N–H bond", "lengths_at_its_top_Å": {"N–H, parting": 1.45}, "bader_charge_of_the_gas's_atoms_at_its_end_e": -1.01, "barrier_eV": {"r²SCAN+rVV10": 0.95, "rev-vdW-DF2": 0.91, "optB88-vdW": 0.94, "spread": "0.04 eV (4%)"}, "top_eV": {"r²SCAN+rVV10": -2.53, "rev-vdW-DF2": -2.12, "optB88-vdW": -1.8, "spread": "0.73 eV (29%)"}, "vibrations": "calculated and estimated", "log10_prefactor_per_second_at_250_C": 13.3, "notes_on_the_results": {"doubts": ["By r²SCAN+rVV10 at 250 °C its H could return within a second, so its rate holds only if that H is carried off.", "Its reaction energy is that of a lower form of the product, to which no way was calculated."]}}, "log10_rate_of_the_fastest_reaction_per_site_per_second": {"r²SCAN+rVV10": [4.1, 5.3, 5.3], "rev-vdW-DF2": [4.6, 5.3, 5.3], "optB88-vdW": [4.2, 5.3, 5.3], "spread": [0.5, 0.0, 0.0]}, "other_reactions": [{"equation": "aniline → C₆H₆N* + H*, by C–H scission", "r²SCAN+rVV10": {"top_eV": -2.55}}]}, "SiOCH": {"whole_molecule": {"shortest_distances_Å": {"its N to the face's H": 1.87, "its H to the face's O": 2.24}, "bader_charge_of_the_bound_molecule_e": 0.06, "binding_energy_eV": {"r²SCAN+rVV10": -0.93, "rev-vdW-DF2": -0.91, "optB88-vdW": -1.13, "HSE06-D3(BJ)": -1.05, "ωB97M-V": -0.98, "spread": "0.22 eV (24%)"}, "vibrations": "calculated", "desorption": {"log10_prefactor_per_second_at_250_C": 17.6, "log10_rate_constant_per_second": {"r²SCAN+rVV10": [7.8, 9.7, 10.9], "rev-vdW-DF2": [8.1, 9.9, 11.1], "optB88-vdW": [5.4, 7.8, 9.3], "HSE06-D3(BJ)": [6.3, 8.5, 9.9], "ωB97M-V": [7.2, 9.2, 10.5], "spread": [2.7, 2.1, 1.8]}}}, "fastest_reaction_by_r²SCAN+rVV10_at_250_C": {"equation": "aniline → NHPh* + H*, by N–H scission, opening one of the face's Si–O bonds", "doubts": ["Some of these results are doubtful; see the notes after them."], "sort": "scission of its N–H bond", "lengths_at_its_top_Å": {"N–H, parting": 1.48, "O–Si, parting": 1.95, "H–O, forming": 1.08, "N–Si, forming": 1.84}, "bader_charge_of_the_gas's_atoms_at_its_end_e": -0.11, "barrier_eV": {"r²SCAN+rVV10": 1.51, "rev-vdW-DF2": 1.56, "optB88-vdW": 1.6, "HSE06-D3(BJ)": 1.48, "ωB97M-V": 1.52, "spread": "0.12 eV (8%)"}, "top_eV": {"r²SCAN+rVV10": 0.58, "rev-vdW-DF2": 0.65, "optB88-vdW": 0.48, "HSE06-D3(BJ)": 0.43, "ωB97M-V": 0.53, "spread": "0.22 eV (38%)"}, "vibrations": "calculated", "log10_prefactor_per_second_at_250_C": 12.2, "notes_on_the_results": {"doubts": ["By r²SCAN+rVV10 at 250 °C its product mostly falls back, so its rate rests on the assumed further step, and would be higher if that is quicker."]}}, "log10_rate_of_the_fastest_reaction_per_site_per_second": {"r²SCAN+rVV10": [-7.3, -8.1, -7.2], "rev-vdW-DF2": [-9.6, -8.7, -7.4], "optB88-vdW": [-7.5, -7.0, -5.9], "HSE06-D3(BJ)": [-6.1, -7.3, -6.7], "ωB97M-V": [-6.7, -7.5, -7.1], "spread": [3.5, 1.7, 1.5]}, "other_reactions": [{"equation": "OH* + aniline → NHPh* + H₂O", "r²SCAN+rVV10": {"top_eV": 0.83, "reaction_energy_with_the_by_product_in_the_gas_eV": 0.24}}]}}, "inhibitor_layers": {"Ru(0001)": {"form": "a layer of C₆H₆N from aniline, held by N–Ru and C–Ru bonds (aniline → C₆H₆N* + ½ H₂)", "molecules_in_the_cell": 3, "molecules_per_nm2": 1.9, "height_Å": 2.6, "bonds_to_the_face": {"N–Ru": {"for_each_molecule": 1.0, "mean_Å": 2.14}, "C–Ru": {"for_each_molecule": 4.7, "mean_Å": 2.28}}, "share_of_the_face_hidden_from_above": 0.74, "widest_opening_from_above_Å": 3.6, "widest_opening_with_one_missing_Å": 6.8, "energy_of_adding_the_first_eV": {"r²SCAN+rVV10": -2.85, "rev-vdW-DF2": -2.47, "optB88-vdW": -2.26, "spread": "0.59 eV (21%)"}, "loss_by_H₂": {"equation": "C₆H₆N* + H₂ → aniline + H*", "doubts": ["Some of these results are doubtful; see the notes after them."], "top_eV": {"rev-vdW-DF2": -0.07, "optB88-vdW": 0.04}, "note": "In r²SCAN+rVV10 its top is crossed far faster than this, and the rate is set by the escape of what leaves.", "reaction_energy_with_the_by_product_adsorbed_eV": {"rev-vdW-DF2": -0.86, "optB88-vdW": -0.77}, "reaction_energy_with_the_by_product_in_the_gas_eV": {"r²SCAN+rVV10": 1.84, "rev-vdW-DF2": 1.58, "optB88-vdW": 1.45, "spread": "0.39 eV (21%)"}, "vibrations": "calculated", "log10_rate_per_molecule_per_second": {"r²SCAN+rVV10": [-14.5, -9.3, -6.3], "rev-vdW-DF2": [-10.7, -6.8, -4.2], "optB88-vdW": [-9.2, -5.6, -3.2], "spread": [5.3, 3.7, 3.1]}, "notes_on_the_results": {"doubts": ["The layer is crowded, in that its weakest molecule gains 0.5 eV less than a lone one in r²SCAN+rVV10. Any one molecule's loss can relieve that, so a fast loss may only thin the layer."]}}}, "SiOCH": {"form": "a layer of C₆H₆N and H from aniline, held by N–Si bonds, in which each molecule has opened one of the face's own bonds (aniline → C₆H₆N* + H*)", "doubts": ["Some of these results are doubtful; see the notes after them."], "height_Å": 5.3, "bonds_to_the_face": {"N–Si": {"for_each_molecule": 1.0, "mean_Å": 1.73}}, "hydrogen_bonds": {"the face's O–H to its N": {"for_each_molecule": 0.2, "mean_Å": 1.81}}, "share_of_the_face_hidden_from_above": 0.88, "widest_opening_from_above_Å": 2.2, "widest_opening_with_one_missing_Å": 3.1, "face's_protons_left_in_the_cell": {"O–H": 8}, "energy_of_adding_the_first_eV": {"r²SCAN+rVV10": -0.95, "rev-vdW-DF2": -0.88, "optB88-vdW": -1.04, "HSE06-D3(BJ)": -1.04, "ωB97M-V": -0.98, "spread": "0.16 eV (17%)"}, "notes_on_the_results": {"doubts": ["By r²SCAN+rVV10 this form wouldn't be taken up in 100 s at 100 Pa and then stay for a second, between 100 and 300 °C, so the layer may not form.", "Its first molecule's energy is -0.95 eV in r²SCAN+rVV10, where the separate calculation of its reactions on the clean face gave -0.54, at another site or in another pose or cell.", "The layer with a hole lies 0.5 eV above the best packing of as many molecules, and one of its face's atoms is 3.3 Å from its place on the clean face. So the hole may be more reactive than a site that was never filled."]}}}, "precursor_on_a_full_layer": {"Ru(0001)": {"cell": "1.57 nm², with 139 atoms in the slab and its layer, 2×2 k-points and a cutoff of 510 eV", "whole_molecule": {"shortest_distances_Å": {"its H to the face's Ru": 2.79}, "height_of_its_Ru_above_the_undisturbed_layer's_highest_heavy_atom_Å": 2.6, "bader_charge_of_the_bound_molecule_e": -0.05, "binding_energy_eV": {"r²SCAN+rVV10": -0.93, "rev-vdW-DF2": -0.76, "optB88-vdW": -0.97, "spread": "0.21 eV (23%)"}, "vibrations": "estimated", "desorption": {"log10_prefactor_per_second_at_250_C": 16.3, "log10_rate_constant_per_second": {"r²SCAN+rVV10": [6.5, 8.4, 9.6], "rev-vdW-DF2": [8.6, 10.1, 11.1], "optB88-vdW": [6.1, 8.1, 9.4], "spread": [2.5, 2.0, 1.7]}}}, "fastest_reaction_by_r²SCAN+rVV10_at_250_C": {"equation": "RuCp₂ → C₁₀H₉Ru* + H*, by C–H scission", "doubts": ["Some of these results are doubtful; see the notes after them."], "sort": "scission of one of its C–H bonds", "lengths_at_its_top_Å": {"C–H, parting": 1.45}, "barrier_eV": {"r²SCAN+rVV10": 0.42, "rev-vdW-DF2": 0.53, "optB88-vdW": 0.68, "spread": "0.26 eV (62%)"}, "top_eV": {"r²SCAN+rVV10": -0.51, "rev-vdW-DF2": -0.23, "optB88-vdW": -0.29, "spread": "0.28 eV (55%)"}, "reaction_energy_eV": {"r²SCAN+rVV10": -1.33, "rev-vdW-DF2": -0.97, "optB88-vdW": -1.0, "spread": "0.36 eV (27%)"}, "vibrations": "estimated", "log10_prefactor_per_second_at_250_C": 11.9, "notes_on_the_results": {"doubts": ["By r²SCAN+rVV10 at 250 °C its H could return within a second, so its rate holds only if that H is carried off."]}}, "log10_rate_of_the_fastest_reaction_per_site_per_second": {"r²SCAN+rVV10": [4.2, 4.2, 4.0], "rev-vdW-DF2": [3.5, 2.8, 2.3], "optB88-vdW": [3.9, 3.3, 2.7], "spread": [0.7, 1.4, 1.7]}, "other_reactions": [{"equation": "[C₆H₅N]H* + RuCp₂ → [C₆H₅N]Ru(C₅H₅)* + CpH, where the inhibitor's group is in square brackets", "r²SCAN+rVV10": {"top_eV": 1.65, "reaction_energy_with_the_by_product_in_the_gas_eV": -0.04}}]}, "SiOCH": "It wasn't calculated, since this layer isn't shown to stay at any of these temperatures, by any of the methods."}, "precursor_on_a_layer_with_one_molecule_missing": {"Ru(0001)": {"cell": "1.57 nm², with 126 atoms in the slab and its layer, 2×2 k-points and a cutoff of 510 eV", "not_searched": ["No further reaction was searched, since in the learned potential the precursor reacts freely with the face itself."], "whole_molecule": {"shortest_distances_Å": {"its C to the face's Ru": 2.15, "its Ru to the face's Ru": 2.56}, "height_of_its_Ru_above_the_undisturbed_layer's_highest_heavy_atom_Å": 0.1, "bader_charge_of_the_bound_molecule_e": -0.45, "binding_energy_eV": {"r²SCAN+rVV10": -2.4, "rev-vdW-DF2": -2.05, "optB88-vdW": -1.96, "spread": "0.44 eV (18%)"}, "vibrations": "estimated", "desorption": {"log10_prefactor_per_second_at_250_C": 17.0, "log10_rate_constant_per_second": {"r²SCAN+rVV10": [-11.2, -5.8, -2.1], "rev-vdW-DF2": [-7.1, -2.4, 0.7], "optB88-vdW": [-6.0, -1.6, 1.4], "spread": [5.2, 4.2, 3.5]}}}, "fastest_reaction_by_r²SCAN+rVV10_at_250_C": {"equation": "RuCp₂ → C₁₀H₉Ru* + H*, by C–H scission", "doubts": ["Some of these results are doubtful; see the notes after them."], "sort": "scission of one of its C–H bonds", "lengths_at_its_top_Å": {"C–H, parting": 1.54}, "barrier_eV": {"r²SCAN+rVV10": 0.8, "rev-vdW-DF2": 0.8, "optB88-vdW": 0.82, "spread": "0.02 eV (2%)"}, "top_eV": {"r²SCAN+rVV10": -1.6, "rev-vdW-DF2": -1.25, "optB88-vdW": -1.14, "spread": "0.46 eV (29%)"}, "reaction_energy_eV": {"r²SCAN+rVV10": -2.16, "rev-vdW-DF2": -1.79, "optB88-vdW": -1.68, "spread": "0.48 eV (22%)"}, "vibrations": "estimated", "log10_prefactor_per_second_at_250_C": 12.1, "notes_on_the_results": {"doubts": ["By r²SCAN+rVV10 at 250 °C its H could return within a second, so its rate holds only if that H is carried off."]}}, "log10_rate_of_the_fastest_reaction_per_site_per_second": {"r²SCAN+rVV10": [3.7, 4.2, 4.1], "rev-vdW-DF2": [3.8, 4.2, 4.1], "optB88-vdW": [3.6, 4.1, 4.1], "spread": [0.2, 0.1, 0.0]}}, "SiOCH": "It wasn't calculated, since this layer isn't shown to stay at any of these temperatures, by any of the methods."}, "comparison": {"about": "These are calculated steps on ideal slabs, and no forecast of whether or where a film grows, even where the methods agree. A rule that we built on such steps called 22 of 50 published cases of selective deposition rightly (44%), where always saying “no selectivity” gets 25. What follows comes from the same states as the rates above. The precursor's uptake is how often an empty site gains it for at least a second. Where the bound molecule stays that long, every collision is assumed to count, less any that a calculated saddle before that state turns back. Otherwise it's the collisions times the chance of its likeliest reaction that leaves its central atom there. It has a range where a product can fall back or carry that atom off, or where the whole molecule, if it ignored its neighbours, would fill most sites but leaves within a second, as the further step that uses that state up takes a second or no time. Where r²SCAN+rVV10 has a by-product leave within that second, its calculated exit is the further step, and gives no range. By our own criterion the inhibitor stays where a lone molecule takes the layer's form within 100 s at 100 Pa, and then can't return to the gas within a second. A form that loses an H to a metal, or an acidic one to a bare metallic nitride's N or a metal's adsorbed O (whose hop to the metal is assumed), stays instead unless it's over 0.2 eV uphill in free energy, with that H adsorbed or gone as H₂ at 0.1 Pa, and always where we lack the H's energy. The layer is then taken to be complete, unless heat removes one of its molecules, or takes one over the top of a scission on a metal (other than a β hydrogen's), within a second, which may only thin it, and the precursor then has no rate. Nor has it where a form that wouldn't last crosses such a top, or loses one of two fragments other than H, sooner than it returns to the gas. Otherwise, where no form stays the surface is taken to be clean, though a few molecules may still break there, and where only another form does, whose layer wasn't calculated, the precursor has no rate. A layer is full by our own cut-off on what a further molecule gains, and a missing molecule's site is as it was before the inhibitor came. Further bonds, cross-links and reactions of a molecule's leftover ligands are left out, and only a few sorts of loss were searched. A form that has given off a by-product is assumed not to return, though on a hydroxylated oxide it might, by taking a neighbouring OH's proton.", "the_inhibitor's_fate": {"Ru(0001)": {"note": "These leave out its decomposition, which has no calculated rate.", "r²SCAN+rVV10": ["stays unless it decomposes", "stays unless it decomposes", "stays unless it decomposes"], "rev-vdW-DF2": ["stays unless it decomposes", "stays unless it decomposes", "stays unless it decomposes"], "optB88-vdW": ["stays unless it decomposes", "stays unless it decomposes", "stays unless it decomposes"]}, "SiOCH": {"r²SCAN+rVV10": ["doesn't stay by the paths that were found", "doesn't stay by the paths that were found", "doesn't stay"], "rev-vdW-DF2": ["doesn't stay by the paths that were found", "doesn't stay by the paths that were found", "doesn't stay"], "optB88-vdW": ["doesn't stay by the paths that were found", "doesn't stay by the paths that were found", "doesn't stay"], "HSE06-D3(BJ)": ["doesn't stay by the paths that were found", "doesn't stay by the paths that were found", "doesn't stay"], "ωB97M-V": ["doesn't stay by the paths that were found", "doesn't stay by the paths that were found", "doesn't stay"]}}, "log10_of_the_precursor's_uptake_on_Ru(0001)_over_that_on_SiOCH": {"without the inhibitor": {"r²SCAN+rVV10": [23.9, 19.2, 16.1], "rev-vdW-DF2": [22.7, 18.3, 15.5], "optB88-vdW": [19.1, 15.3, 12.9], "spread": [4.8, 3.9, 3.2]}}, "at_250_C": {"the inhibitor": "By r²SCAN+rVV10, on Ru(0001) the inhibitor stays unless it decomposes, and on SiOCH it doesn't stay by the paths that were found. On Ru(0001) one more molecule would still lower the free energy, by about 0.2 eV, so a real layer may be denser, and may block better. On Ru(0001) no rate is given for the layer's loss by heat. The film's own surface is like Ru(0001), so in this model further doses of the inhibitor would fare on the film as they do there.", "without the inhibitor": "By r²SCAN+rVV10, on Ru(0001) the precursor binds by 2.7 eV and stays, and is assumed to be taken up at every collision, which is an upper limit, as any barrier on its way in is left out. On Ru(0001) its bound state already has a bond far longer than in the gas, and so is partly reacted. On SiOCH the precursor is taken up by reacting (O–H* + RuCp₂ → O–Ru(C₅H₅)* + CpH), at under 10^-10 s⁻¹. On SiOCH that reaction may have an easier way than the one that is given, so the rate may be too low. Its calculated uptake is at least tenfold faster on Ru(0001) by all 3 methods."}}}